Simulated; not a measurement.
{"formula": "RbK2NpF6", "space_group": "P2_1/c", "property": "effective masses", "method": {"name": "r²SCAN without spin–orbit coupling or phonons, as the bare bands' conductivity masses, averaged over each edge's carriers at 300 K", "program": "The DFT code and BoltzTraP2 26.3.1"}, "notes": ["A carrier's mass is the harmonic mean over directions.", "The distance to the next band is the least at one k-point, among the states within 0.1 eV of the edge.", "A density-of-states mass is that of one band with both spins which would hold as many carriers.", "The moments are held in their order, which a real crystal may have lost at 300 K. Another order, even of nearly the same energy, can halve or double a heavy mass.", "Values are capped at 50 mₑ. A heavier mass is only rough, and the interpolation's noise can make it far too light.", "In reality an actinide's 5f bands are much changed by spin–orbit coupling and by correlation, which are left out, so the figures for any edge that is made of them are only a rough guide.", "Coordinates of k are in the reciprocal axes of the conventional cell.", "The remaining notes are on the crystal's structure and ground state.", "A partly filled 5f shell has several states in r²SCAN, and a calculation can end in one that is up to 0.1 eV per atom above the lowest, with another gap and another ranking of the magnetic orders.", "The ground state's moments on neptunium are the spins alone, without the orbital moments that spin–orbit coupling brings. The real moments on neptunium, and their order, may be quite different, or they may vanish.", "r²SCAN puts the filled 5f levels of neptunium too high and the empty ones too low, so the real gap may be much wider than r²SCAN's, as it was by 1.5 to 2 eV in our tests of three dioxides.", "With spin–orbit coupling a gap in r²SCAN is usually too narrow, so it needn't be nearer the real one than the gap without.", "r²SCAN can choose the wrong magnetic order, or give one to a crystal that really has none."], "caution": "Some of these results are doubtful; see the notes after them.", "values": {"electron_mass_mₑ": 0.58, "electron_masses_by_direction_mₑ": {"at 2° from the normal to the ab plane": 0.57, "across that direction": 0.58}, "electron_density_of_states_mass_mₑ": 0.36, "effective_density_of_conduction_states_at_300_K_per_cm3": 5.5e+18, "conduction_bottom_at": "Γ", "distance_to_the_next_conduction_band_of_its_spin_eV": 0.58, "distance_to_the_conduction_bottom_of_the_other_spin_eV": 0.12, "hole_mass_mₑ": "over 50", "hole_masses_by_direction_mₑ": {"at 3° from a": "over 50", "along b": "over 50", "at 3° from the normal to the ab plane": "over 50"}, "hole_density_of_states_mass_mₑ": 26, "effective_density_of_valence_states_at_300_K_per_cm3": 3.4e+21, "valence_top_at": "zone-boundary point k = (0.5, 0, 0)", "distance_to_the_next_valence_band_of_its_spin_eV": 0.0, "distance_to_the_valence_top_of_the_other_spin_eV": "over 3"}, "structure": {"cell": {"a": 6.578, "b": 6.828, "c": 11.175, "beta": 124.19}, "sites": [["Rb", "2a", 0, 0, 0], ["K", "4e", 0.2144, 0.0419, 0.7236], ["Np", "2d", 0.5, 0, 0.5], ["F", "4e", 0.1663, 0.158, 0.4704], ["F", "4e", 0.226, 0.7386, 0.3944], ["F", "4e", 0.4162, 0.1068, 0.2798]], "relaxed_in": "r²SCAN", "starting_structure": "a calculated one from the Alexandria database"}, "ground_state": {"method": "r²SCAN", "program": "dft", "energy_above_hull_meV_per_atom": 66, "magnetic_order": "ferromagnetic", "kind_of_order_is_decided_in_this_method": false}, "notes_on_the_results": {"notes": ["The valence band comes within 0.02 eV of its top at Γ too.", "Holes, whose edge lies at the zone-boundary point k = (0.5, 0, 0): 160 mₑ at 3° from a, 1000 along b and 2300 at 3° from the normal to the ab plane, with a harmonic mean of 400. Their band comes within 0.02 eV of that edge at Γ, where the gap counts as direct. Their density-of-states mass, that of one band with both spins which would hold as many carriers as all their valleys do, is 26.4 mₑ. At the edge's own wavevector, the next band of its spin lies 0.01 eV lower. Among the states within 0.1 eV of the edge, that vertical distance falls to zero. The other spin's edge lies about 5.59 eV lower.", "The gap of these bands, 1.05 eV, is well under HSE06's, 2.40, so their edges may be other states than the real ones, or have other shapes.", "The remaining notes are on the crystal's structure and ground state.", "The magnetic order is undecided, since the lowest states are too close to rank with confidence.", "The gap depends on the order: in r²SCAN and on the same k-points, another state, with opposed spins and no net moment, has a gap that is 0.05 eV wider."], "on_the_method": {"known_error": "We have no test on magnets or on bands as narrow as its holes', whose masses depend strongly on the functional, and whose real carriers often hop as small polarons."}}, "run_times": {"this_property": ["r²SCAN single point with band energies, 6 runs (20 atoms, 100 k-points, spin-polarised): from 4.1 min (bands at 1 k-point) to 8.3 min (bands at 320 k-points) on 16 vCPUs (Intel Xeon), summing to 42 min.", "BoltzTraP2, band interpolation and Boltzmann transport (20 atoms, 10 bands, 257 irreducible k-points): 5 s on 4 vCPUs (AMD EPYC).", "Together these used 11 vCPU-hours."]}}